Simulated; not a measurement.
{"formula": "Ba3Mg8Zn3", "space_group": "Immm", "property": "optical response and colour of a metal", "method": {"name": "r²SCAN", "program": "dft", "known_error": "In our tests on 21 metals, its reflectance near 633 nm missed the measured one by 4 percentage points in the median, but by 19 to 28 in copper, TiN and AuAl₂, and in an earlier test by 38 in VN."}, "notes": ["The spectrum is that of independent particles, without local fields or spin–orbit coupling. The free electrons' damping isn't calculated, but taken as 0.1 eV. The transitions between bands are smeared by 0.1 eV, and their lifetimes, which would smooth peaks and dips, are left out.", "A reflectance is a flat surface's at normal incidence, and the colour is that of its mirror reflection in daylight. They and ε are means over polarisations. The film is free-standing and has that mean ε, and the sunlight is AM1.5G. The sphere is far smaller than the wavelength, and a value for a range is a mean over photon energy.", "The lowest plasmon is taken as the first energy at which ε₁ rises through zero with an ε₂ under 2, or under 5 if that zero is sharp. The strongest peak of energy loss can lie far higher. Over 8 eV ε₁ often grazes zero, so the plasmon can be many eV wide, and another zero could have counted. Its energy hasn't been tested against measurement."], "values": {"unscreened_plasma_energy_of_free_electrons_eV": 3.14, "least_unscreened_plasma_energy_over_polarisations_eV": 3.02, "polarisation_of_plasmon_and_onset": "none, as they are those of the mean ε", "lowest_plasmon_eV": 9.54, "interband_onset_eV": null, "reflectance_percent": {"450 nm": 62, "550 nm": 64, "633 nm": 68, "650 nm": 68}, "permittivity_at_633_nm": {"ε1": -12, "ε2": 15}, "interband_ε2": {"0.5 eV": 78, "0.75 eV": 58, "1 eV": 46, "1.25 eV": 28, "1.5 eV": 21, "2 eV": 14, "3 eV": 7.1, "5 eV": 2.5}, "plasmonic_quality_−ε1/ε2_at_633_nm": 0.77, "colour_CIELAB": {"L*": 84, "a*": 3, "b*": 2, "C*": 4}, "sunlight_absorbed_by_an_opaque_piece_percent": 32, "daylight_through_a_10_nm_film_percent": 33, "width_of_hyperbolic_range_eV": 0.0, "absorption_of_a_small_sphere_in_water_um2_per_um3": {"400 to 700 nm": 22, "700 to 1350 nm": 4.8}, "mean_interband_ε2_from_800_to_2500_nm": 44}, "structure": {"cell": {"a": 4.968, "b": 11.386, "c": 14.413}, "sites": [["Ba", "2a", 0, 0, 0], ["Ba", "4i", 0, 0, 0.3257], ["Mg", "8l", 0, 0.2915, 0.1023], ["Mg", "8l", 0, 0.34, 0.3194], ["Zn", "2d", 0.5, 0, 0.5], ["Zn", "4h", 0, 0.2446, 0.5]], "relaxed_in": "r²SCAN", "starting_structure": "a calculated one from the Alexandria database"}, "ground_state": {"method": "r²SCAN", "program": "dft", "energy_above_hull_meV_per_atom": 76, "magnetic_order": "none"}, "notes_on_the_results": {"notes": ["The free electrons' plasma energy is 3.14 eV (3.3 along a, 3.1 along b and 3.0 along c). With the transitions between bands, the lowest plasmon lies at 9.54 eV, where the mean ε₁ rises through zero and ε₂, with the free electrons' part, is 0.27.", "The mean ε₂ of the transitions between bands is already over 1 at 0.3 eV, the lowest energy that is looked at, so no onset is given. A clear window, in which it stays under 1 just above the plasmon, is looked for only where the plasmon lies under 5 eV.", "At 633 nm, depending on the polarisation, it reflects 67% along a, 65% along b and 71% along c, a contrast of 6 points.", "The absorption of a small sphere of it in water has no strong, clear peak between 0.5 and 5 eV, but rises to 195 μm² per μm³ by 5 eV. The sphere's plasmon needs ε₁ near −3.5 and a small ε₂."]}, "run_times": {"this_property": ["r²SCAN single point with independent-particle optics (14 atoms, 135 k-points, 201 bands, k·p interpolation between the k-points): 4.3 min on 4 vCPUs (Intel Xeon)."]}}